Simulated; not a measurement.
{"material": "amorphous La₂Si₂O₇", "defect": "Sn in place of Si", "method": "These results are calculated by density functional theory, in the hybrid HSE06 unless a key names another functional. The film is modelled by 6 periodic cells, with no surface, which were chosen from 8 for a low energy, a wide gap and few dangling bonds. First the learned potential PET-MAD-S 1.6 quenched them from the melt at about 70 K/ps, with springs to keep hot anions from pairing. r²SCAN then aged each by keeping whichever of over 100 local disturbances lowered it, and r²SCAN+rVV10 relaxed it to zero stress. Plain r²SCAN then relaxed its atoms once more. Each site is a random Si atom of a cell. The film only relaxes about the defect, and isn't melted or annealed with it, so an impurity that was there during growth may be bonded otherwise. Our plane-wave PAW DFT code relaxed each charge at fixed volume and spin, first in r²SCAN (500 eV) from distorted starts and from the neighbouring charges' structures, and then in HSE06 (450 eV) from the best of those, at Γ. Spin–orbit coupling and zero-point motion are left out. Charged cells have Kumagai and Oba's correction, and vertical levels that of Gake et al., both in our own code, with the film's dielectric constants from perturbation theory in r²SCAN, at Γ in one to three of its cells.", "known_error": "In our tests, mostly on vacancies, H and main-group guests in oxides and nitrides, a site's thermodynamic level in HSE06 moved by 0.05 eV in VASP at the same structures (root mean square), by 0.2 in a cell four times as large, and by 0.2 with 60% more starts, which moved a mean of six sites by 0.1. Most hardly moved, and a few by 1 eV or more. Those starts moved HSE06's vertical levels by 0.4 eV, and formation energies in both HSE06 and r²SCAN by 0.2, apart from two sites in Si₃N₄. Where we compared them, HSE06's gaps of such cells lay from about 1.5 eV under measured ones (SiO₂ and AlN) to about 1 over (Nb₂O₅), so whether a level near an edge is in a real film's gap isn't settled.", "check_against_measurements": "In HSE06, eleven vertical levels in amorphous oxides were 0.9 eV from measured absorption, photoemission and detrapping energies (root mean square), which misses our bar of 0.6, though an absorption also has the attraction that these leave out. The error in a change was 1.2 eV, against 2.1 for predicting none. HSE06's thermodynamic levels in two silicate glasses failed against redox potentials in melts: under 80% of pairs were in order, and changes were worse than predicting none. A melt compensates each charge and these cells don't, and the errors follow the defect's charge, by about 1 eV for each unit.", "definitions": "A level is the Fermi level at which two relaxed charges are equal in energy, whatever barrier lies between them. A vertical level keeps the atoms of its first charge, and has no attraction between electron and hole. Each method's edges are its own highest filled and lowest empty levels of the same cell with nothing added. They can be tail states, and they and the film's own traps can lie on the miscoordinated atoms that a fast quench leaves. U is the level at which a charge gains an electron less that at which it loses one. It is given only at sites where every carrier is on or beside the defect, and the spin on the Sn changes in both steps with no bond between anions made or broken, so its mean needn't be the difference of the mean levels. A carrier counts as spread if under about half of it lies in a sphere of 15 atoms' volume. So small a cell can't hold a shallow, hydrogen-like state. A state with no unpaired electron is spin-restricted. Each method has its own state of each charge, which is the lowest that it found, except that one with a spread carrier has to be 0.7 eV lower to count, and one with a carrier trapped elsewhere 0.5 eV. Charges that weren't tried can be lower, as the film itself can trap further carriers. A bond is any contact within 0.45 Å of the covalent radii's sum that no third atom bridges at over 80°. Formation energies have the Fermi level at the method's own valence edge, and exchange atoms with grey Sn and Si. They leave out what the glass itself gained, where undoing the defect shows a gain. If the Sn held all the change, its formal valence would be the charge plus 4. An atom's spin or share is that in its Voronoi cell.", "charges_tried": ["+1", "0", "−1", "−2"], "site": "3 of 6", "place_angstrom": [9.76, 8.39, 5.94], "bonds_of_the_Si_that_was_there_in_r2scan": "O at 1.60, O at 1.62, O at 1.62, O at 1.63 Å", "the_host_cells_atoms_by_number_of_bonds_in_r2scan": {"La": {"6": 5, "7": 5, "8": 8, "9": 2}, "O": {"2": 6, "3": 41, "4": 23}, "Si": {"4": 20}}, "structure_before_relaxing_made_from_the_r2scan_host": {"lattice_angstrom": [[11.81, 0.289, 0.08], [0.31, 12.136, 0.123], [0.08, 0.119, 11.095]], "positions_angstrom": {"La1": [2.9, 0.61, 9.01], "La2": [9.07, 11.28, 7.89], "La3": [2.31, 6.81, 6.13], "La4": [4.66, 9.2, 4.37], "La5": [11.25, 7.56, 8.66], "La6": [0.6, 5.82, 1.47], "La7": [6.81, 10.69, 10.8], "La8": [9.57, 10.45, 2.65], "La9": [7.9, 5.48, 3.85], "La10": [0.97, 10.53, 6.26], "La11": [8.56, 6.99, 11.6], "La12": [9.14, 1.71, 4.58], "La13": [5.06, 5.18, 8.79], "La14": [9.19, 1.2, 11.03], "La15": [0.87, 11.96, 1.95], "La16": [0.75, 3.51, 7.18], "La17": [2.43, 9.13, 9.3], "La18": [5.68, 0.38, 2.59], "La19": [8.43, 3.97, 7.58], "La20": [3.41, 3.12, 1.04], "O21": [3.61, 7.03, 4.22], "O22": [7.1, 0.71, 9.63], "O23": [8.94, 7.86, 9.38], "O24": [3.94, 8.6, 0.26], "O25": [1.64, 11.87, 4.22], "O26": [6.65, 7.6, 4.76], "O27": [5.0, 1.09, 6.69], "O28": [6.82, 0.6, 4.6], "O29": [8.92, 9.14, 4.76], "O30": [3.34, 6.92, 8.65], "O31": [2.51, 10.79, 0.04], "O32": [4.67, 9.29, 6.69], "O33": [6.91, 8.97, 8.21], "O34": [2.03, 9.01, 4.79], "O35": [6.86, 9.89, 3.4], "O36": [3.17, 5.23, 2.19], "O37": [11.98, 10.16, 3.12], "O38": [2.94, 4.69, 10.07], "O39": [4.77, 1.83, 10.42], "O40": [10.56, 5.8, 10.9], "O41": [9.24, 3.58, 9.91], "O42": [4.37, 11.6, 4.32], "O43": [10.91, 11.25, 0.69], "O44": [5.34, 5.19, 3.84], "O45": [10.7, 5.78, 3.21], "O46": [1.29, 7.5, 2.7], "O47": [10.44, 9.49, 6.88], "O48": [10.03, 0.85, 8.82], "O49": [5.5, 2.84, 2.14], "O50": [9.65, 4.89, 5.37], "O51": [5.05, 7.22, 2.17], "O52": [1.03, 3.55, 1.19], "O53": [6.73, 11.1, 6.85], "O54": [10.39, 2.67, 6.82], "O55": [5.1, 10.7, 8.98], "O56": [7.32, 4.92, 1.54], "O57": [7.09, 2.51, 0.25], "O58": [8.72, 7.52, 6.82], "O59": [2.34, 10.97, 8.01], "O60": [1.3, 5.56, 8.09], "O61": [6.45, 3.23, 8.85], "O62": [10.83, 12.27, 6.54], "O63": [1.3, 6.91, 10.31], "O64": [0.58, 4.98, 5.29], "O65": [9.18, 10.7, 10.1], "O66": [11.88, 3.7, 9.9], "O67": [11.14, 1.9, 0.81], "O68": [4.91, 10.83, 1.3], "O69": [2.7, 1.45, 5.34], "O70": [0.65, 1.19, 7.76], "O71": [4.4, 5.44, 6.44], "O72": [7.17, 6.17, 8.38], "O73": [11.66, 9.65, 9.78], "O74": [9.96, 8.83, 0.77], "O75": [7.87, 11.76, 1.43], "O76": [10.86, 7.32, 5.41], "O77": [6.65, 8.42, 11.42], "O78": [1.23, 8.38, 7.42], "O79": [2.95, 1.18, 2.58], "O80": [3.14, 2.72, 7.54], "O81": [4.57, 3.16, 5.2], "O82": [2.78, 9.71, 2.43], "O83": [7.78, 1.22, 6.79], "O84": [5.24, 6.3, 10.8], "O85": [10.06, 0.36, 3.17], "O86": [8.05, 2.83, 2.81], "O87": [6.83, 4.41, 5.77], "O88": [8.32, 7.65, 2.77], "O89": [1.84, 1.67, 10.84], "O90": [10.46, 5.19, 8.32], "Si91": [5.71, 10.0, 7.66], "Si92": [2.77, 0.45, 4.03], "Si93": [7.58, 8.55, 3.9], "Si94": [3.86, 2.16, 6.22], "Si95": [6.98, 3.34, 1.68], "Si96": [10.54, 10.11, 10.84], "Si97": [2.23, 5.96, 9.38], "Si98": [3.55, 10.04, 1.01], "Si99": [6.31, 2.08, 9.98], "Si100": [10.89, 1.29, 7.54], "Si101": [7.85, 7.6, 8.21], "Si102": [5.18, 7.51, 0.56], "Si103": [0.5, 2.51, 0.08], "Si104": [10.47, 4.58, 9.84], "Si105": [1.49, 8.96, 3.25], "Si106": [4.2, 6.11, 3.05], "Si107": [10.94, 5.74, 4.8], "Si108": [5.27, 4.61, 5.38], "Si109": [6.45, 0.54, 6.17], "Sn110": [9.76, 8.39, 5.94]}}, "gap_in_hse06_ev": 5.94, "gap_in_r2scan_ev": 4.68, "levels": [{"charges": "+1/0", "above_valence_edge_in_hse06_ev": 1.06, "below_conduction_edge_in_hse06_ev": 4.87, "above_valence_edge_in_r2scan_ev": 0.36, "notes_on_hse06": ["Here a carrier lies mainly on the film's atoms beyond the defect's first neighbours at charge +1, in a trap that the film has anyway or that the defect made."]}, {"charges": "0/−1", "above_valence_edge_in_hse06_ev": 3.29, "below_conduction_edge_in_hse06_ev": 2.65, "above_valence_edge_in_r2scan_ev": 2.54}, {"charges": "−1/−2", "above_valence_edge_in_hse06_ev": 2.4, "below_conduction_edge_in_hse06_ev": 3.54, "above_valence_edge_in_r2scan_ev": 1.64}, {"charges": "0/−2", "above_valence_edge_in_hse06_ev": 2.85, "below_conduction_edge_in_hse06_ev": 3.09, "above_valence_edge_in_r2scan_ev": 2.09}], "vertical_levels": [{"from_charge": "0", "to_charge": "−1", "above_valence_edge_in_hse06_ev": 5.84, "below_conduction_edge_in_hse06_ev": 0.1}, {"from_charge": "−1", "to_charge": "0", "above_valence_edge_in_hse06_ev": 1.33, "below_conduction_edge_in_hse06_ev": 4.61}, {"from_charge": "−1", "to_charge": "−2", "above_valence_edge_in_hse06_ev": 4.47, "below_conduction_edge_in_hse06_ev": 1.46}, {"from_charge": "−2", "to_charge": "−1", "above_valence_edge_in_hse06_ev": 0.77, "below_conduction_edge_in_hse06_ev": 5.17}], "u_by_charge_in_hse06_ev": {"−1": -0.89}, "states_in_hse06": [{"charge": "+1", "unpaired_electrons": 1, "carriers": "some trapped elsewhere in the film", "lowest_of_the_charges_tried_at_fermi_levels": "below 1.06 eV", "formation_energy_in_r2scan_ev": 4.93, "correction_included_in_hse06_ev": 0.28, "bonds_of_the_added_Sn": "O at 1.96, O at 1.99, O at 2.03, O at 2.06, O at 2.08 Å", "atoms_with_most_spin": [{"atom": "O26", "spin": 0.65, "from_the_added_atom_angstrom": 4.2, "bonds": "Si at 1.69, La at 2.57, La at 2.76 Å"}, {"atom": "O35", "spin": 0.34, "from_the_added_atom_angstrom": 4.0, "bonds": "Si at 1.67, La at 2.37, La at 2.55 Å"}], "other_minima": [{"uncorrected_energy_over_this_in_hse06_ev": 0.07, "unpaired_electrons": 1}, {"uncorrected_energy_over_this_in_hse06_ev": 0.16, "unpaired_electrons": 1}, {"uncorrected_energy_over_this_in_hse06_ev": 0.87, "unpaired_electrons": 1}], "unpaired_electrons_tried_in_either_method": [1], "starts": {"HSE06": 4, "r²SCAN": 19}, "largest_force_ev_per_angstrom": 0.031, "relaxed_positions_of_atoms_that_moved_over_0.15_angstrom": {"La2": [9.2, 10.93, 7.61], "La3": [2.74, 7.06, 6.4], "La4": [4.61, 9.3, 4.21], "La5": [11.29, 7.53, 8.3], "La6": [0.32, 5.75, 1.44], "La7": [6.61, 10.88, 10.66], "La8": [8.97, 10.39, 2.49], "La9": [8.06, 5.55, 3.84], "La10": [1.18, 10.67, 6.4], "La11": [8.25, 6.92, 11.05], "La12": [9.02, 1.47, 4.56], "La13": [5.15, 5.36, 8.89], "La14": [9.21, 1.07, 10.79], "La15": [0.47, 11.79, 2.06], "La17": [2.13, 9.12, 9.6], "La18": [5.44, 0.64, 2.49], "O23": [8.96, 8.03, 8.94], "O28": [6.68, 0.49, 4.45], "O29": [8.99, 10.12, 5.03], "O30": [3.38, 7.02, 8.87], "O31": [2.43, 10.85, 0.16], "O32": [4.47, 9.2, 6.63], "O33": [6.53, 8.87, 8.36], "O35": [6.92, 9.65, 3.81], "O37": [11.72, 9.77, 3.62], "O39": [4.9, 1.69, 10.73], "O40": [10.31, 5.68, 10.94], "O41": [9.28, 3.42, 9.75], "O43": [10.68, 10.96, 0.74], "O45": [10.61, 5.7, 3.33], "O46": [1.16, 7.4, 2.69], "O47": [10.91, 9.52, 6.8], "O48": [10.02, 0.59, 8.65], "O49": [5.54, 3.05, 2.08], "O50": [9.57, 5.08, 5.56], "O53": [6.56, 10.87, 6.69], "O54": [10.25, 2.6, 6.77], "O55": [4.98, 10.84, 8.85], "O56": [7.45, 5.02, 1.51], "O57": [7.26, 2.51, 0.37], "O58": [8.19, 8.28, 6.47], "O59": [2.26, 10.97, 8.31], "O60": [1.51, 5.54, 7.98], "O61": [6.34, 3.38, 9.1], "O62": [10.88, 12.23, 6.33], "O63": [1.16, 6.74, 10.28], "O64": [0.45, 4.38, 5.19], "O65": [8.98, 10.64, 10.04], "O67": [11.21, 1.73, 0.67], "O68": [4.79, 10.78, 1.55], "O70": [0.58, 1.11, 7.61], "O71": [4.65, 5.51, 6.54], "O72": [7.3, 6.25, 8.19], "O73": [11.42, 9.42, 9.82], "O74": [9.56, 8.62, 0.71], "O75": [7.58, 11.77, 1.39], "O76": [11.38, 7.07, 5.59], "O77": [6.72, 8.75, 11.72], "O78": [1.4, 8.45, 7.57], "O79": [3.02, 1.36, 2.63], "O82": [2.5, 9.67, 2.45], "O83": [7.79, 0.83, 6.64], "O84": [5.69, 6.65, 10.79], "O85": [9.88, 0.19, 2.99], "O86": [8.05, 3.01, 2.97], "O88": [9.03, 7.94, 3.98], "O89": [1.95, 1.82, 10.78], "Si91": [5.5, 9.95, 7.61], "Si93": [7.87, 8.79, 4.88], "Si95": [7.07, 3.45, 1.74], "Si96": [10.24, 9.89, 10.81], "Si98": [3.43, 10.07, 1.13], "Si99": [6.34, 2.16, 10.16], "Si100": [10.82, 1.21, 7.39], "Si101": [7.71, 7.79, 7.95], "Si102": [5.28, 7.74, 0.68], "Si105": [1.43, 8.77, 3.39], "Si107": [11.0, 5.57, 4.9], "Si109": [6.39, 0.31, 6.03], "Sn110": [10.6, 8.8, 5.01]}}, {"charge": "0", "unpaired_electrons": 0, "lowest_of_the_charges_tried_at_fermi_levels": "above 1.06 eV and below 2.85 eV", "formation_energy_in_r2scan_ev": 5.29, "bonds_of_the_added_Sn": "O at 1.98, O at 1.99, O at 2.08, O at 2.12, O at 2.17, O at 2.17 Å", "other_minima": [{"uncorrected_energy_over_this_in_hse06_ev": 0.07, "unpaired_electrons": 0}], "unpaired_electrons_tried_in_either_method": [0], "starts": {"HSE06": 2, "r²SCAN": 10}, "largest_force_ev_per_angstrom": 0.022, "relaxed_positions_of_atoms_that_moved_over_0.15_angstrom": {"La2": [9.15, 10.98, 7.64], "La3": [2.78, 7.08, 6.38], "La4": [4.63, 9.25, 4.17], "La5": [11.22, 7.52, 8.27], "La6": [0.28, 5.78, 1.38], "La7": [6.62, 10.94, 10.7], "La8": [9.15, 10.49, 2.53], "La9": [8.02, 5.59, 3.89], "La11": [8.22, 6.96, 11.1], "La13": [5.17, 5.38, 8.9], "La14": [9.2, 1.11, 10.83], "La15": [0.57, 11.91, 2.03], "La17": [2.12, 9.1, 9.54], "La18": [5.49, 0.51, 2.54], "O22": [7.15, 0.87, 9.61], "O23": [8.98, 7.99, 9.11], "O24": [3.8, 8.61, 0.41], "O26": [6.53, 7.93, 5.0], "O28": [6.72, 0.64, 4.48], "O29": [8.72, 9.94, 5.18], "O30": [3.37, 7.01, 8.85], "O32": [4.47, 9.18, 6.59], "O33": [6.83, 8.79, 7.91], "O36": [3.35, 5.24, 2.15], "O37": [11.53, 9.61, 3.8], "O39": [4.9, 1.65, 10.71], "O40": [10.28, 5.69, 10.92], "O41": [9.3, 3.41, 9.75], "O43": [10.75, 11.02, 0.72], "O44": [5.44, 5.29, 3.92], "O45": [10.57, 5.7, 3.25], "O46": [1.15, 7.4, 2.62], "O47": [10.84, 9.52, 6.81], "O48": [10.04, 0.58, 8.7], "O53": [6.54, 10.96, 6.63], "O55": [5.13, 10.59, 8.85], "O57": [7.23, 2.57, 0.34], "O58": [8.91, 7.53, 6.57], "O59": [2.28, 10.93, 8.22], "O60": [1.52, 5.52, 7.93], "O61": [6.32, 3.36, 9.06], "O62": [10.88, 12.24, 6.38], "O63": [1.14, 6.71, 10.23], "O64": [0.46, 4.23, 5.05], "O65": [8.99, 10.67, 10.05], "O67": [11.19, 1.82, 0.69], "O68": [4.68, 10.72, 1.59], "O71": [4.67, 5.53, 6.56], "O72": [7.39, 6.15, 8.34], "O73": [11.43, 9.43, 9.82], "O74": [9.58, 8.69, 0.74], "O75": [7.69, 11.86, 1.36], "O76": [11.36, 6.92, 5.51], "O77": [6.62, 8.77, 11.6], "O78": [1.35, 8.42, 7.52], "O81": [4.49, 3.28, 5.28], "O82": [2.22, 9.76, 2.36], "O83": [7.81, 0.92, 6.67], "O84": [5.61, 6.62, 10.82], "O86": [8.08, 3.0, 2.95], "O88": [8.84, 8.02, 3.71], "O89": [1.92, 1.8, 10.78], "Si91": [5.62, 9.85, 7.5], "Si93": [7.61, 8.93, 4.44], "Si96": [10.27, 9.93, 10.81], "Si98": [3.31, 10.05, 1.13], "Si99": [6.33, 2.16, 10.15], "Si101": [7.98, 7.6, 7.88], "Si102": [5.21, 7.74, 0.67], "Si105": [1.26, 8.77, 3.39], "Si107": [11.0, 5.43, 4.8], "Si109": [6.4, 0.4, 6.04], "Sn110": [10.25, 8.54, 5.2]}}, {"charge": "−1", "unpaired_electrons": 1, "carriers": "on or beside the defect", "formation_energy_in_r2scan_ev": 7.83, "correction_included_in_hse06_ev": -0.01, "bonds_of_the_added_Sn": "O at 1.98, O at 2.04, O at 2.06, O at 2.09 Å", "atoms_with_most_spin": [{"atom": "Sn110", "spin": 0.46}, {"atom": "O29", "spin": 0.17, "from_the_added_atom_angstrom": 2.1, "bonds": "Si at 1.68, Sn at 2.06, La at 2.50 Å"}, {"atom": "O76", "spin": 0.16, "from_the_added_atom_angstrom": 2.1, "bonds": "Si at 1.70, Sn at 2.09, La at 2.75, La at 2.79 Å"}], "unpaired_electrons_tried_in_either_method": [1], "starts": {"HSE06": 1, "r²SCAN": 16}, "largest_force_ev_per_angstrom": 0.031, "relaxed_positions_of_atoms_that_moved_over_0.15_angstrom": {"La2": [9.17, 11.11, 7.69], "La5": [11.17, 7.5, 8.45], "La16": [0.84, 3.35, 7.23], "La17": [2.23, 9.05, 9.45], "O27": [5.12, 1.1, 6.59], "O29": [8.65, 9.56, 4.74], "O33": [6.99, 8.94, 8.07], "O35": [6.61, 9.87, 3.25], "O40": [10.41, 5.65, 11.07], "O41": [9.26, 3.44, 9.85], "O45": [10.75, 5.8, 3.36], "O46": [1.3, 7.59, 2.47], "O47": [10.72, 9.59, 6.83], "O48": [10.03, 0.66, 8.76], "O50": [9.59, 4.67, 5.33], "O55": [5.24, 10.73, 8.91], "O58": [8.94, 7.49, 6.8], "O59": [2.4, 10.88, 8.15], "O63": [1.16, 6.75, 10.28], "O64": [0.5, 4.13, 5.11], "O68": [4.86, 10.95, 1.16], "O73": [11.57, 9.51, 9.8], "O74": [9.82, 8.89, 0.78], "O76": [11.42, 6.71, 5.83], "O80": [3.18, 2.54, 7.58], "O86": [8.06, 2.95, 2.91], "Si93": [7.49, 8.69, 3.89], "Si101": [7.94, 7.57, 8.08], "Si107": [11.03, 5.34, 4.89], "Sn110": [10.17, 8.33, 5.41]}}, {"charge": "−2", "unpaired_electrons": 0, "carriers": "on or beside the defect", "lowest_of_the_charges_tried_at_fermi_levels": "above 2.85 eV", "formation_energy_in_r2scan_ev": 9.48, "correction_included_in_hse06_ev": 0.22, "bonds_of_the_added_Sn": "O at 2.04, O at 2.06, O at 2.07 Å", "unpaired_electrons_tried_in_either_method": [0, 2], "starts": {"HSE06": 1, "r²SCAN": 28}, "largest_force_ev_per_angstrom": 0.019, "relaxed_positions_of_atoms_that_moved_over_0.15_angstrom": {"La2": [9.19, 11.17, 7.72], "La12": [9.5, 1.88, 4.59], "La16": [0.76, 3.4, 7.04], "La17": [2.25, 9.03, 9.42], "O27": [5.16, 1.18, 6.61], "O29": [8.78, 9.43, 4.74], "O32": [4.78, 9.38, 6.63], "O33": [7.05, 8.98, 8.08], "O35": [6.71, 9.83, 3.3], "O40": [10.45, 5.71, 11.0], "O45": [10.7, 5.47, 3.21], "O46": [1.26, 7.55, 2.53], "O47": [10.68, 9.71, 6.86], "O48": [10.13, 0.62, 8.88], "O50": [9.52, 4.63, 5.35], "O54": [10.4, 2.7, 7.18], "O55": [5.25, 10.73, 8.92], "O58": [9.06, 7.49, 6.93], "O59": [2.35, 10.86, 8.12], "O61": [6.41, 3.34, 8.98], "O62": [10.95, 12.4, 6.5], "O63": [1.2, 6.73, 10.3], "O64": [-0.33, 2.89, 4.5], "O69": [2.77, 1.31, 5.37], "O72": [7.18, 6.21, 8.23], "O73": [11.6, 9.48, 9.9], "O74": [9.79, 8.88, 0.84], "O76": [12.19, 5.49, 5.51], "O81": [4.4, 3.24, 5.2], "O83": [7.9, 1.29, 6.71], "O86": [8.07, 2.94, 2.92], "Si91": [5.84, 10.04, 7.59], "Si107": [11.02, 4.74, 4.61], "Si109": [6.58, 0.59, 6.09], "Sn110": [10.31, 8.26, 5.47]}}]}